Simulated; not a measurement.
{"material": "amorphous Al₆₄Si₂₆Sr₁₀ oxide", "family": "amorphous high-κ oxides", "design": {"base": "Al", "second": "Si", "second_percent": 26, "third": "Sr", "third_percent": 10, "fourth": null, "fourth_percent": 0, "nitrogen": 0}, "nominal_atomic_percent": {"Al": 24.81, "O": 61.24, "Si": 10.08, "Sr": 3.88}, "method": "One cell of this glass, which learned potentials quenched from the melt and DFT then relaxed. One cell's values scatter about the glass's. Springs kept the hot anions from pairing. So fast a quench leaves more disorder than a real glass has, and the composition may really crystallise or unmix. VASP then calculated the cells in r²SCAN+rVV10 at one k-point, without spin. A cell counts as relaxed if no force is over 0.15 eV/Å. A learned potential proposes how the ions follow a strain or a field, and directions in which it slides are pinned. That can leave one cell's modulus a fifth too high. The moduli are Voigt's averages, an upper bound. Neighbours are counted within 1.32 times the cation's usual distance to its three nearest anions, and their means are over the cations. The mean bond length averages each kind of bond's median. The formation energy is from the elements' crystals and molecules, whose runs had their own cutoff and k-meshes, with no correction. The electrons' responses are plain r²SCAN's. The spectrum is of independent electrons on a finer mesh, with the empty bands raised by HSE06's shift. Tauc's line is fitted where α is 30,000 to 200,000 per cm, and no gap is given where it ends well below the cells' lowest transitions. The index is at 633 nm, from ε∞ in a finite field, with that spectrum's dispersion.", "check_against_measurements": {"summary": "Against measurements on dense films and bulk glasses of oxides and oxynitrides, this method's mean error, and its root-mean-square error in a change, were: density 1% low and 5% (45 cases); Young's modulus 18% low and 21% (29 cases); index 1% high and 3% (34 cases); dielectric constant κ 3% low and 37% (76 cases); Tauc gap 13% low and 23% (31 cases, and 1 with no value). Over amorphous materials of all sorts, they were 1% high and 2% for 50 bond lengths, and 1% high and 13% for 53 coordination numbers. No formation energy or thermal conductivity was compared.", "properties": {"density": {"bar": "met", "least_change_taken_as_resolved": "12%"}, "Young's modulus": {"bar": "missed, with an error in a change of 21% (23% among films), against a bar of 11% and 64% for predicting no change", "least_change_taken_as_resolved": "26%"}, "refractive index": {"bar": "missed, with an error in a change of 4.1% among films, against a bar of 3.5% and 19% for predicting no change", "least_change_taken_as_resolved": "7%"}, "dielectric constant κ": {"bar": "missed, with an error in a change of 37% (45% among films), against a bar of 15% and 90% for predicting no change", "least_change_taken_as_resolved": "57%"}, "Tauc gap": {"bar": "missed, with an error in a change of 23%, against a bar of 9% and 39% for predicting no change", "least_change_taken_as_resolved": "26%"}, "mean bond length": {"bar": "missed, with an error in a change of 2.7% among films, against a bar of 2% and 22% for predicting no change", "least_change_taken_as_resolved": "4%"}, "mean coordination number": {"bar": "missed, with an error in a change of 13% (15% among films), against a bar of 10% and 69% for predicting no change", "least_change_taken_as_resolved": "17%"}}}, "atoms_in_the_cell": {"Al": 24, "O": 60, "Si": 10, "Sr": 4}, "density_g_per_cm3": 2.96, "youngs_modulus_gpa": 96.468, "mean_coordination": 4.5, "mean_bond_length_angstrom": 1.88, "formation_energy_ev_per_atom": -3.171, "static_dielectric_constant": 6.869, "refractive_index": 1.602, "tauc_gap_ev": 6.025, "bulk_modulus_gpa": 68.522, "shear_modulus_gpa": 38.119, "electronic_dielectric_constant": 2.532, "hse06_gap_between_levels_at_gamma_ev": 5.287, "failures": [], "structure_from_the_learned_potential": {"cubic_cell_side_angstrom": 10.812, "positions_angstrom": {"Al": [[6.3, 4.163, 0.045], [2.451, 2.964, 5.575], [2.551, 0.401, 3.411], [8.585, 2.216, 9.409], [5.157, 1.839, 4.433], [10.119, 3.679, 2.96], [2.209, 8.956, 9.476], [1.923, 3.906, 1.432], [9.717, 7.27, 0.436], [2.184, 5.981, 6.986], [9.199, 10.181, 10.43], [9.754, 7.999, 3.068], [9.333, 4.492, 10.694], [0.856, 0.919, 5.951], [8.971, 5.729, 4.844], [5.043, 10.369, 8.165], [8.763, 0.723, 7.227], [0.957, 5.568, 4.22], [3.593, 10.715, 0.175], [6.298, 2.474, 7.077], [4.893, 4.918, 8.097], [7.074, 6.772, 9.639], [7.783, 5.606, 2.18], [1.516, 9.191, 1.824]], "O": [[5.197, 1.514, 8.306], [5.813, 5.401, 9.583], [3.724, 9.789, 9.17], [3.503, 1.009, 1.803], [5.621, 2.273, 2.802], [10.258, 0.545, 0.399], [3.915, 5.932, 7.105], [6.35, 1.638, 5.611], [9.876, 8.31, 7.22], [10.005, 3.286, 9.515], [4.379, 8.306, 4.41], [1.771, 1.59, 4.519], [6.245, 5.176, 1.439], [7.742, 3.308, 10.474], [3.882, 3.702, 8.838], [7.732, 10.16, 0.518], [6.269, 7.928, 10.658], [2.214, 7.258, 9.85], [7.456, 7.334, 8.087], [0.776, 10.014, 5.951], [0.932, 4.51, 2.769], [1.112, 0.156, 2.3], [4.208, 0.246, 4.295], [5.999, 4.172, 7.007], [1.818, 2.093, 6.973], [6.44, 10.049, 9.1], [7.521, 5.523, 3.911], [9.664, 8.564, 10.147], [3.193, 1.362, 10.023], [0.998, 9.61, 8.448], [2.143, 9.422, 3.657], [7.893, 7.813, 5.542], [2.339, 4.961, 0.102], [9.043, 5.851, 6.598], [5.121, 2.711, 0.141], [10.348, 6.73, 4.183], [10.768, 5.842, 10.671], [8.158, 10.288, 6.278], [1.542, 7.573, 6.775], [2.089, 9.779, 0.248], [5.115, 10.109, 0.658], [10.163, 1.493, 6.591], [2.964, 7.936, 2.011], [9.115, 4.439, 1.705], [1.3, 5.287, 8.387], [9.112, 0.523, 9.013], [1.057, 2.482, 0.901], [4.897, 9.857, 6.538], [7.887, 2.236, 7.779], [9.097, 9.371, 3.861], [1.668, 4.676, 5.703], [6.5, 9.732, 4.345], [8.38, 5.982, 10.465], [8.673, 7.129, 1.943], [0.101, 8.186, 1.757], [2.411, 6.613, 4.177], [10.08, 1.986, 2.736], [3.527, 3.653, 2.035], [9.966, 4.275, 4.596], [4.066, 3.119, 5.011]], "Si": [[0.592, 8.851, 7.046], [0.166, 1.293, 1.617], [2.975, 8.012, 3.637], [8.585, 7.379, 6.98], [1.42, 5.834, 9.908], [6.403, 9.582, 10.66], [4.31, 2.321, 9.449], [5.014, 9.743, 4.959], [7.955, 9.387, 4.982], [4.442, 2.373, 1.751]], "Sr": [[10.378, 3.876, 7.09], [4.273, 6.644, 0.584], [5.197, 5.35, 4.935], [0.893, 1.35, 9.245]]}}, "structure_relaxed_by_dft": {"cubic_cell_side_angstrom": 10.79, "positions_angstrom": {"Al": [[6.279, 4.157, 0.053], [2.463, 2.961, 5.566], [2.546, 0.401, 3.405], [8.559, 2.212, 9.391], [5.166, 1.834, 4.413], [10.091, 3.665, 2.961], [2.212, 8.935, 9.453], [1.922, 3.889, 1.435], [9.691, 7.253, 0.433], [2.183, 5.967, 6.965], [9.169, 10.16, 10.407], [9.738, 7.985, 3.052], [9.314, 4.482, 10.673], [0.859, 0.924, 5.934], [8.958, 5.735, 4.848], [5.038, 10.351, 8.144], [8.738, 0.721, 7.214], [0.941, 5.538, 4.219], [3.577, 10.699, 0.17], [6.281, 2.473, 7.054], [4.888, 4.923, 8.081], [7.057, 6.767, 9.621], [7.761, 5.59, 2.187], [1.512, 9.171, 1.821]], "O": [[5.18, 1.513, 8.279], [5.803, 5.395, 9.569], [3.721, 9.769, 9.149], [3.487, 1.004, 1.798], [5.637, 2.247, 2.78], [10.228, 0.536, 0.403], [3.912, 5.943, 7.096], [6.352, 1.625, 5.596], [9.857, 8.298, 7.209], [9.983, 3.279, 9.5], [4.373, 8.275, 4.4], [1.771, 1.602, 4.503], [6.224, 5.173, 1.446], [7.718, 3.301, 10.454], [3.87, 3.708, 8.808], [7.715, 10.145, 0.54], [6.253, 7.916, 10.643], [2.213, 7.24, 9.825], [7.417, 7.334, 8.062], [0.78, 9.997, 5.928], [0.927, 4.493, 2.762], [1.104, 0.149, 2.301], [4.204, 0.245, 4.281], [5.993, 4.173, 6.994], [1.83, 2.083, 6.96], [6.433, 10.038, 9.085], [7.512, 5.493, 3.918], [9.611, 8.538, 10.112], [3.172, 1.365, 9.998], [0.997, 9.59, 8.429], [2.143, 9.4, 3.653], [7.9, 7.789, 5.512], [2.334, 4.939, 0.102], [9.03, 5.841, 6.603], [5.101, 2.708, 0.133], [10.333, 6.731, 4.175], [10.744, 5.83, 10.652], [8.14, 10.258, 6.267], [1.535, 7.552, 6.746], [2.083, 9.754, 0.245], [5.099, 10.105, 0.659], [10.147, 1.485, 6.588], [2.94, 7.909, 2.004], [9.095, 4.43, 1.704], [1.296, 5.271, 8.363], [9.09, 0.522, 8.996], [1.038, 2.473, 0.915], [4.894, 9.825, 6.523], [7.864, 2.231, 7.765], [9.094, 9.367, 3.838], [1.675, 4.658, 5.7], [6.49, 9.697, 4.32], [8.362, 5.967, 10.432], [8.648, 7.111, 1.942], [0.094, 8.166, 1.731], [2.399, 6.581, 4.174], [10.025, 1.969, 2.749], [3.527, 3.639, 2.035], [9.975, 4.29, 4.595], [4.078, 3.114, 4.997]], "Si": [[0.595, 8.835, 7.024], [0.145, 1.283, 1.63], [2.961, 7.983, 3.634], [8.566, 7.372, 6.972], [1.416, 5.816, 9.887], [6.39, 9.569, 10.648], [4.29, 2.323, 9.42], [5.005, 9.717, 4.941], [7.95, 9.373, 4.957], [4.441, 2.358, 1.743]], "Sr": [[10.36, 3.864, 7.082], [4.261, 6.631, 0.58], [5.201, 5.376, 4.932], [0.881, 1.338, 9.224]]}}, "run_times": ["melt and quench on the learned potential PET-MAD-S 1.6 (with VASP's single points, to correct its pressure), 6 runs (96 to 103 atoms): 2,880 to 6,431 s each on 4 vCPUs (AMD EPYC, Intel Xeon).", "r²SCAN+rVV10 relaxation in VASP, 6 runs (96 to 103 atoms): 230 to 527 s each on 16 vCPUs (AMD EPYC).", "r²SCAN response to a field in VASP, 4 runs (98 to 103 atoms): 443 to 1,109 s each on 16 vCPUs (AMD EPYC, Intel Xeon).", "r²SCAN+rVV10 force constants in VASP, 4 runs (98 to 103 atoms): 545 to 684 s each on 16 vCPUs (AMD EPYC).", "r²SCAN+rVV10 elastic constants in VASP, 6 runs (96 to 103 atoms): 619 to 1,090 s each on 16 vCPUs (AMD EPYC, Intel Xeon).", "HSE06 levels in VASP, 4 runs (98 to 103 atoms): 93 to 175 s each on 16 vCPUs (AMD EPYC, Intel Xeon).", "r²SCAN optical spectrum in VASP, 4 runs (98 to 103 atoms): 548 to 758 s each on 16 vCPUs (AMD EPYC)."]}